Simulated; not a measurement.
{"series": "Co in place of an atom near conductors' faces", "what_changes": "the face and the site", "about": "These values are gathered from the members' own records, and the series may have further members that aren't given here. A pair of members is compared in the methods that have both. The methods disagree on it if two put it in opposite orders, each by more than any stated margin, and it's otherwise too close to tell if one is within that margin. Signs are counted likewise. A percentage is null where the mean size is within the margin. Agreement between methods doesn't show that they're right.", "quantities": [{"quantity": "the formation energy at the inner site, in eV", "methods_and_checks": ["Plane-wave PAW DFT in VASP 6.6.1, with its usual datasets at 450 eV. rev-vdW-DF2 made the structures, from the proposals of the learned potential PET-MAD. RPBE, BEEF-vdW and r²SCAN+rVV10 are single points on those, with all lengths scaled to each one's own lattice. The face is an ideal one, in a small cell with no other defect, and energies are electronic unless they say otherwise. The outer site is that element's outermost, and the inner one the deepest that was calculated on the same sublattice, each with its depth under the face's outermost atoms. B, C, N, O, P, S, the halogens, Ga, As, In and Sb are counted from their hydrides less H2, H from H2, Mn from its free atom, and the rest from their solids. Our check against measurements, mostly quoted ones, had only lone atoms in pure metals, with no halogen and only two on a lattice site. It added the interstitials' zero-point energies. For the deepest H's energy against the enthalpy of solution in the bulk, in 14 cases (H), rev-vdW-DF2 was off by a mean 0.11 eV (24% of their mean size), and by 21% in the changes between them, which met our mark. The first figure is 42% in RPBE, 52% in BEEF-vdW and 23% in r²SCAN+rVV10. For the face's state against the deepest, beside the enthalpy of segregation, in 15 cases (C, S, Si and H), rev-vdW-DF2 was off by a mean 0.29 eV (23% of their mean size), and by 56% in the changes between them, which missed our mark. The first figure is 25% in RPBE, 25% in BEEF-vdW and 30% in r²SCAN+rVV10. Those on a lattice site were off by 0.70 eV (50%) and 0.75 eV (79%), against measurements that we had marked beforehand as weak."], "members": [{"member": "Al at 0.0 and 4.7 Å in Al(111)", "note": "The state at 0.0 Å has almost no net moment in rev-vdW-DF2, RPBE, BEEF-vdW and r²SCAN+rVV10, and a second start, from scratch, found no lower state. The state at 2.4 Å has almost no net moment in rev-vdW-DF2, RPBE, BEEF-vdW and r²SCAN+rVV10, and a second start, from scratch, found no lower state. The state at 4.7 Å has almost no net moment in rev-vdW-DF2, RPBE, BEEF-vdW and r²SCAN+rVV10, and a second start, from scratch, found no lower state."}, {"member": "Cu at 0.0 and 3.7 Å in Cu(110)", "rev-vdW-DF2": 0.6, "RPBE": 0.6, "BEEF-vdW": 0.6}, {"member": "Cu at 0.0 and 4.1 Å in Cu(111)", "note": "The state at 4.1 Å has a moment in r²SCAN+rVV10 that differs from rev-vdW-DF2's by over 0.8 μB, so that method's structure may differ too. ", "rev-vdW-DF2": 0.6, "r²SCAN+rVV10": 0.5}, {"member": "Cu at 0.0 and 5.4 Å in Cu(100)"}, {"member": "Ir at 0.0 and 3.8 Å in Ir(100)", "note": "The state at 1.8 Å has a moment in r²SCAN+rVV10 that differs from rev-vdW-DF2's by over 0.8 μB, so that method's structure may differ too.", "rev-vdW-DF2": 0.2}, {"member": "Ir at 0.0 and 4.4 Å in Ir(111)", "note": "The state at 2.2 Å has a moment in r²SCAN+rVV10 that differs from rev-vdW-DF2's by over 0.8 μB, so that method's structure may differ too.", "BEEF-vdW": 0.2}, {"member": "Ir at 0.0 and 4.6 Å in Ir(211)"}, {"member": "N at 0.0 and 4.3 Å in TiN(100)", "note": "At 0.0 Å the guest lies 0.8 Å off the site, beside or over the vacancy, rather than in it. 1 of DFT's relaxations failed, so a lower state may have been missed. The state at 2.1 Å has almost no net moment in rev-vdW-DF2, RPBE, BEEF-vdW and r²SCAN+rVV10, and a second start, from scratch, found no lower state. The state at 4.3 Å has almost no net moment in rev-vdW-DF2, RPBE, BEEF-vdW and r²SCAN+rVV10, and a second start, from scratch, found no lower state.", "rev-vdW-DF2": 4.92, "RPBE": 4.26, "BEEF-vdW": 4.66, "r²SCAN+rVV10": 5.31}, {"member": "Ru at 0.0 and 3.9 Å in Ru(10-15)", "note": "The state at 0.8 Å has a moment in r²SCAN+rVV10 that differs from rev-vdW-DF2's by over 0.8 μB, so that method's structure may differ too. The state at 2.3 Å has a moment in r²SCAN+rVV10 that differs from rev-vdW-DF2's by over 0.8 μB, so that method's structure may differ too. The state at 3.9 Å has a moment in r²SCAN+rVV10 that differs from rev-vdW-DF2's by over 0.8 μB, so that method's structure may differ too. The state at 3.9 Å has almost no net moment in rev-vdW-DF2, and a second start, from scratch, found no lower state.", "BEEF-vdW": 0.4}, {"member": "Ru at 0.0 and 4.2 Å in Ru(0001)", "note": "The state at 2.1 Å has a moment in r²SCAN+rVV10 that differs from rev-vdW-DF2's by over 0.8 μB, so that method's structure may differ too. The state at 4.2 Å has a moment in r²SCAN+rVV10 that differs from rev-vdW-DF2's by over 0.8 μB, so that method's structure may differ too. The state at 4.2 Å has almost no net moment in rev-vdW-DF2, and a second start, from scratch, found no lower state."}, {"member": "Ru at 0.0 and 4.4 Å in Ru(10-11)", "note": "The state at 2.3 Å has a moment in r²SCAN+rVV10 that differs from rev-vdW-DF2's by over 0.8 μB, so that method's structure may differ too. The state at 2.3 Å has almost no net moment in rev-vdW-DF2, and a second start, from scratch, found no lower state. The state at 4.4 Å has a moment in r²SCAN+rVV10 that differs from rev-vdW-DF2's by over 0.8 μB, so that method's structure may differ too. The state at 4.4 Å has almost no net moment in rev-vdW-DF2, and a second start, from scratch, found no lower state.", "BEEF-vdW": 0.4}, {"member": "Ru at 0.0 and 4.6 Å in Ru(10-10)", "note": "The clean slab is a magnet in r²SCAN+rVV10, by 0.20 eV, with 5.9 μB, which may be that method's own error. Its formation energies are counted from that form. Each state is the lowest of its starts in that method, one of them with a moment on every atom, and other magnetic orders may be lower. The state at 0.0 Å has a moment in r²SCAN+rVV10 that differs from rev-vdW-DF2's by over 0.8 μB, so that method's structure may differ too. The state at 0.7 Å has a moment in r²SCAN+rVV10 that differs from rev-vdW-DF2's by over 0.8 μB, so that method's structure may differ too. The state at 3.0 Å has a moment in RPBE, BEEF-vdW and r²SCAN+rVV10 that differs from rev-vdW-DF2's by over 0.8 μB, so that method's structure may differ too. The state at 3.0 Å has almost no net moment in rev-vdW-DF2, and a second start, from scratch, found no lower state. The state at 4.6 Å has a moment in r²SCAN+rVV10 that differs from rev-vdW-DF2's by over 0.8 μB, so that method's structure may differ too. The state at 4.6 Å has almost no net moment in rev-vdW-DF2, and a second start, from scratch, found no lower state."}, {"member": "Ta at 0.0 and 4.6 Å in Ta(110)", "note": "The state at 0.0 Å has almost no net moment in rev-vdW-DF2, RPBE and BEEF-vdW, and a second start, from scratch, found no lower state. The state at 2.2 Å has a moment in r²SCAN+rVV10 that differs from rev-vdW-DF2's by over 0.8 μB, so that method's structure may differ too. The state at 2.2 Å has almost no net moment in rev-vdW-DF2, and a second start, from scratch, found no lower state. The state at 4.6 Å has almost no net moment in rev-vdW-DF2, RPBE and BEEF-vdW, and a second start, from scratch, found no lower state.", "rev-vdW-DF2": -0.08, "RPBE": -0.03, "BEEF-vdW": 0.0, "r²SCAN+rVV10": 0.1}, {"member": "Ti at 0.2 and 4.2 Å in TiN(100)", "note": "1 of DFT's relaxations failed, so a lower state may have been missed. ", "rev-vdW-DF2": 4.36, "RPBE": 3.99, "BEEF-vdW": 4.06, "r²SCAN+rVV10": 3.9}]}, {"quantity": "the energy at the outer site over that at the inner, in eV", "methods_and_checks": ["Plane-wave PAW DFT in VASP 6.6.1, with its usual datasets at 450 eV. rev-vdW-DF2 made the structures, from the proposals of the learned potential PET-MAD. RPBE, BEEF-vdW and r²SCAN+rVV10 are single points on those, with all lengths scaled to each one's own lattice. The face is an ideal one, in a small cell with no other defect, and energies are electronic unless they say otherwise. The outer site is that element's outermost, and the inner one the deepest that was calculated on the same sublattice, each with its depth under the face's outermost atoms. B, C, N, O, P, S, the halogens, Ga, As, In and Sb are counted from their hydrides less H2, H from H2, Mn from its free atom, and the rest from their solids. Our check against measurements, mostly quoted ones, had only lone atoms in pure metals, with no halogen and only two on a lattice site. It added the interstitials' zero-point energies. For the deepest H's energy against the enthalpy of solution in the bulk, in 14 cases (H), rev-vdW-DF2 was off by a mean 0.11 eV (24% of their mean size), and by 21% in the changes between them, which met our mark. The first figure is 42% in RPBE, 52% in BEEF-vdW and 23% in r²SCAN+rVV10. For the face's state against the deepest, beside the enthalpy of segregation, in 15 cases (C, S, Si and H), rev-vdW-DF2 was off by a mean 0.29 eV (23% of their mean size), and by 56% in the changes between them, which missed our mark. The first figure is 25% in RPBE, 25% in BEEF-vdW and 30% in r²SCAN+rVV10. Those on a lattice site were off by 0.70 eV (50%) and 0.75 eV (79%), against measurements that we had marked beforehand as weak."], "members": [{"member": "Al at 0.0 and 4.7 Å in Al(111)", "note": "The state at 0.0 Å has almost no net moment in rev-vdW-DF2, RPBE, BEEF-vdW and r²SCAN+rVV10, and a second start, from scratch, found no lower state. The state at 2.4 Å has almost no net moment in rev-vdW-DF2, RPBE, BEEF-vdW and r²SCAN+rVV10, and a second start, from scratch, found no lower state. The state at 4.7 Å has almost no net moment in rev-vdW-DF2, RPBE, BEEF-vdW and r²SCAN+rVV10, and a second start, from scratch, found no lower state.", "rev-vdW-DF2": 0.3, "RPBE": 0.27, "BEEF-vdW": 0.26, "r²SCAN+rVV10": 0.28}, {"member": "Cu at 0.0 and 3.7 Å in Cu(110)", "rev-vdW-DF2": 0.6, "RPBE": 0.46, "BEEF-vdW": 0.49, "r²SCAN+rVV10": 0.28}, {"member": "Cu at 0.0 and 4.1 Å in Cu(111)", "note": "The state at 4.1 Å has a moment in r²SCAN+rVV10 that differs from rev-vdW-DF2's by over 0.8 μB, so that method's structure may differ too. ", "RPBE": 0.29, "BEEF-vdW": 0.32, "r²SCAN+rVV10": 0.34}, {"member": "Cu at 0.0 and 5.4 Å in Cu(100)", "rev-vdW-DF2": 0.45, "RPBE": 0.31, "BEEF-vdW": 0.34}, {"member": "Ir at 0.0 and 3.8 Å in Ir(100)", "note": "The state at 1.8 Å has a moment in r²SCAN+rVV10 that differs from rev-vdW-DF2's by over 0.8 μB, so that method's structure may differ too.", "RPBE": -0.12, "r²SCAN+rVV10": -0.23}, {"member": "Ir at 0.0 and 4.4 Å in Ir(111)", "note": "The state at 2.2 Å has a moment in r²SCAN+rVV10 that differs from rev-vdW-DF2's by over 0.8 μB, so that method's structure may differ too.", "rev-vdW-DF2": 0.0, "RPBE": 0.0, "BEEF-vdW": -0.04, "r²SCAN+rVV10": -0.12}, {"member": "Ir at 0.0 and 4.6 Å in Ir(211)", "RPBE": -0.24, "BEEF-vdW": -0.27, "r²SCAN+rVV10": -0.39}, {"member": "N at 0.0 and 4.3 Å in TiN(100)", "note": "At 0.0 Å the guest lies 0.8 Å off the site, beside or over the vacancy, rather than in it. 1 of DFT's relaxations failed, so a lower state may have been missed. The state at 2.1 Å has almost no net moment in rev-vdW-DF2, RPBE, BEEF-vdW and r²SCAN+rVV10, and a second start, from scratch, found no lower state. The state at 4.3 Å has almost no net moment in rev-vdW-DF2, RPBE, BEEF-vdW and r²SCAN+rVV10, and a second start, from scratch, found no lower state.", "rev-vdW-DF2": -1.61, "RPBE": -1.61, "BEEF-vdW": -1.68, "r²SCAN+rVV10": -1.64}, {"member": "Ru at 0.0 and 3.9 Å in Ru(10-15)", "note": "The state at 0.8 Å has a moment in r²SCAN+rVV10 that differs from rev-vdW-DF2's by over 0.8 μB, so that method's structure may differ too. The state at 2.3 Å has a moment in r²SCAN+rVV10 that differs from rev-vdW-DF2's by over 0.8 μB, so that method's structure may differ too. The state at 3.9 Å has a moment in r²SCAN+rVV10 that differs from rev-vdW-DF2's by over 0.8 μB, so that method's structure may differ too. The state at 3.9 Å has almost no net moment in rev-vdW-DF2, and a second start, from scratch, found no lower state.", "rev-vdW-DF2": -0.41, "RPBE": -0.4, "BEEF-vdW": -0.41, "r²SCAN+rVV10": -0.61}, {"member": "Ru at 0.0 and 4.2 Å in Ru(0001)", "note": "The state at 2.1 Å has a moment in r²SCAN+rVV10 that differs from rev-vdW-DF2's by over 0.8 μB, so that method's structure may differ too. The state at 4.2 Å has a moment in r²SCAN+rVV10 that differs from rev-vdW-DF2's by over 0.8 μB, so that method's structure may differ too. The state at 4.2 Å has almost no net moment in rev-vdW-DF2, and a second start, from scratch, found no lower state.", "rev-vdW-DF2": -0.2, "BEEF-vdW": -0.23}, {"member": "Ru at 0.0 and 4.4 Å in Ru(10-11)", "note": "The state at 2.3 Å has a moment in r²SCAN+rVV10 that differs from rev-vdW-DF2's by over 0.8 μB, so that method's structure may differ too. The state at 2.3 Å has almost no net moment in rev-vdW-DF2, and a second start, from scratch, found no lower state. The state at 4.4 Å has a moment in r²SCAN+rVV10 that differs from rev-vdW-DF2's by over 0.8 μB, so that method's structure may differ too. The state at 4.4 Å has almost no net moment in rev-vdW-DF2, and a second start, from scratch, found no lower state.", "rev-vdW-DF2": -0.34, "RPBE": -0.34, "r²SCAN+rVV10": -0.48}, {"member": "Ru at 0.0 and 4.6 Å in Ru(10-10)", "note": "The clean slab is a magnet in r²SCAN+rVV10, by 0.20 eV, with 5.9 μB, which may be that method's own error. Its formation energies are counted from that form. Each state is the lowest of its starts in that method, one of them with a moment on every atom, and other magnetic orders may be lower. The state at 0.0 Å has a moment in r²SCAN+rVV10 that differs from rev-vdW-DF2's by over 0.8 μB, so that method's structure may differ too. The state at 0.7 Å has a moment in r²SCAN+rVV10 that differs from rev-vdW-DF2's by over 0.8 μB, so that method's structure may differ too. The state at 3.0 Å has a moment in RPBE, BEEF-vdW and r²SCAN+rVV10 that differs from rev-vdW-DF2's by over 0.8 μB, so that method's structure may differ too. The state at 3.0 Å has almost no net moment in rev-vdW-DF2, and a second start, from scratch, found no lower state. The state at 4.6 Å has a moment in r²SCAN+rVV10 that differs from rev-vdW-DF2's by over 0.8 μB, so that method's structure may differ too. The state at 4.6 Å has almost no net moment in rev-vdW-DF2, and a second start, from scratch, found no lower state.", "rev-vdW-DF2": -0.44, "RPBE": -0.44, "BEEF-vdW": -0.44}, {"member": "Ta at 0.0 and 4.6 Å in Ta(110)", "note": "The state at 0.0 Å has almost no net moment in rev-vdW-DF2, RPBE and BEEF-vdW, and a second start, from scratch, found no lower state. The state at 2.2 Å has a moment in r²SCAN+rVV10 that differs from rev-vdW-DF2's by over 0.8 μB, so that method's structure may differ too. The state at 2.2 Å has almost no net moment in rev-vdW-DF2, and a second start, from scratch, found no lower state. The state at 4.6 Å has almost no net moment in rev-vdW-DF2, RPBE and BEEF-vdW, and a second start, from scratch, found no lower state.", "rev-vdW-DF2": -0.18, "RPBE": -0.26, "BEEF-vdW": -0.29}, {"member": "Ti at 0.2 and 4.2 Å in TiN(100)", "note": "1 of DFT's relaxations failed, so a lower state may have been missed. "}]}]}